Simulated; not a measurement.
{"material": "amorphous SiO₂/largely crystalline HfO₂ with an oxide layer of 75% B and 25% Hg", "family": "dipole layers between amorphous silica and largely crystalline hafnia", "design": {"dopant": "Hg", "codopant": "B", "share": 75}, "added_cations_1e14_per_cm2": {"B": 5.44, "Hg": 1.81}, "method": "Learned potentials made this structure. NEP89 quenched the two films, and PET-MAD relaxed them, and then, with every mass set to 25 u, melted the middle of the stack at 5000 K, held it at 3200 K for 4.5 ps, cooled it to 1400 K in 9 ps and then to 100 K, and relaxed it. r²SCAN at 500 eV (PAW, Γ point, dipole correction) then relaxed it for up to 12 steps, towards 0.12 eV/Å. Atoms tagged 0 stayed where the potentials put them, and those tagged 2 moved as one body. The undoped stacks' and crystalline oxides' values were calculated beforehand in the DFT code, with the same PAW files. A threshold shift is the vacuum step of a blank, which is the same stack with a layer of HfO₂, less this stack's.", "check_against_measurements": "This method missed its check: for six elements, differences between mean shifts were 0.32 V off, where 0.25 was allowed and predicting no change gives 0.44. That supports a large change's direction, and not its size. The other quantities are unchecked. No measured shift was compared for B. No measured shift was compared for Hg.", "limits": "There is no silicon channel, gate metal or fixed charge, and the layer was put at the interface by hand. The potentials have no explicit long-range electrostatics. PET-MAD's energies favour large dipoles more than r²SCAN's do, so it probably exaggerates differences between layers. The slab's free faces can set its gap. The melt's height is fixed by an assumed volume for each oxide, which the added thickness mostly repeats.", "note": "This is one small glass. Its step scatters from glass to glass by 0.6 to 1.2 V, depending on the layer, so only the mean of many is a prediction. A state's shares are as the DFT code divides it among the atoms, and another division would give other shares.", "zero_of_the_shifts": "The blank only adds HfO₂ to HfO₂, which should shift nothing, yet its vacuum step lies 0.26 ± 0.05 V from that of the stack with no layer, for an unknown cause. So the zero of these shifts is unsure by about that much, and those from the blank were mostly more negative than the measured ones.", "threshold_shift_of_all_cells_V": {"mean": -0.563, "standard_error": 0.1, "cells": 96, "mean_from_the_stack_with_no_layer": -0.303}, "left_out_of_the_mean_because": "the gap was under 0.2 eV", "r2SCAN": {"vacuum_step_hafnia_less_silica_eV": -0.163, "slab_gap_eV": 0.065, "highest_filled_state_shares": {"O": 0.96, "Si": 0.0, "Hf": 0.04, "B": 0.0, "Hg": 0.0}, "lowest_empty_state_shares": {"O": 0.47, "Si": 0.01, "Hf": 0.02, "B": 0.01, "Hg": 0.5}, "threshold_shift_V": -1.666, "largest_force_left_eV_per_angstrom": 1.558, "dopants": {"B": {"effective_coordination_number": 3.15, "oxygen_bond_angstrom": 1.385, "share_of_its_oxygens_on_Si": 0.22, "share_of_its_oxygens_on_Hf": 0.72}, "Hg": {"effective_coordination_number": 2.66, "oxygen_bond_angstrom": 2.246, "share_of_its_oxygens_on_Si": 0.6, "share_of_its_oxygens_on_Hf": 0.4}}, "Si_O_Si_bridges": 42, "oxygens_on_one_Si": 12, "O_O_bonds": 0}, "structure_from_the_learned_potentials": {"cell_angstrom": [10.5, 10.5, 29.0], "elements": "O O Si O O Si O O O O Si Si O Si O O Si Si Si O Si O O O Si Si O O O O Si Si O O O O Si O O O O O Si O Si Si O Si O O O O Si O O O O O O O O Si O Si Si Si O O Si O O O O O Hf O O O O O O Hf Hf Hf Hf O Hf Hf O O O O O O O Hf O Hf O O O O O O Hf O Hf Hf O O Hf O Hf O O O O O Hf Hf Hf O O Hf O O O Hf O O O Hf Hf O O Hf O O O O Hf Hf O O O O B B O O O B O B O B Hg B O Hg O O O", "tags": "1001110011011110011100101001010001101000000101000011000101100111111101012112212121111221111122222121122112221122212211111111222211122122121122221111111111111111111", "positions_angstrom": [[10.256, 5.595, 11.278], [4.109, 6.675, 7.554], [1.584, 4.051, 8.078], [6.071, 1.06, 17.942], [7.537, 5.678, 11.132], [1.307, 5.552, 10.801], [2.352, 7.379, 5.801], [8.678, 5.124, 7.695], [4.724, 0.81, 10.604], [8.841, 3.406, 9.77], [1.629, 8.667, 6.522], [8.864, 6.033, 12.051], [1.122, 9.356, 10.754], [2.015, 8.458, 9.72], [5.01, 1.724, 13.2], [1.655, 8.47, 8.148], [7.398, 9.168, 8.611], [1.505, 0.4, 11.13], [3.635, 1.205, 16.027], [4.064, 4.113, 13.663], [3.836, 0.393, 6.379], [2.869, 3.189, 7.61], [2.275, 5.226, 12.069], [0.127, 3.354, 7.913], [3.68, 4.442, 12.117], [7.943, 5.652, 6.331], [7.91, 9.407, 5.511], [8.89, 7.642, 12.153], [6.96, 10.434, 7.69], [8.792, 5.397, 13.536], [5.672, 6.67, 7.974], [6.789, 10.482, 6.07], [5.194, 10.15, 5.829], [2.21, 0.949, 9.76], [8.789, 4.388, 17.508], [5.534, 3.272, 6.736], [8.174, 8.738, 13.11], [0.074, 8.82, 6.034], [6.182, 8.06, 8.67], [6.534, 6.389, 6.643], [7.602, 4.289, 5.458], [2.514, 9.981, 6.128], [3.943, 3.288, 6.38], [3.508, 9.144, 9.741], [9.007, 8.393, 6.236], [5.12, 3.019, 14.244], [3.984, 0.674, 7.985], [2.973, 6.073, 6.548], [8.116, 2.613, 7.361], [3.692, 1.853, 5.626], [8.294, 10.205, 12.314], [1.858, 6.957, 10.226], [9.042, 3.619, 8.209], [3.614, 4.779, 5.726], [7.008, 1.477, 5.425], [3.536, 2.988, 11.42], [8.846, 6.849, 5.684], [1.607, 4.427, 9.672], [7.028, 9.106, 16.843], [8.65, 8.45, 7.835], [5.913, 5.393, 8.942], [3.668, 0.254, 9.488], [7.709, 1.149, 10.486], [7.828, 2.714, 10.83], [4.02, 1.522, 11.902], [6.186, 5.018, 10.523], [6.594, 8.385, 13.249], [6.38, 3.403, 10.6], [7.038, 2.917, 6.195], [7.805, 9.388, 10.138], [1.665, 5.462, 7.3], [2.723, 0.57, 12.245], [0.329, 6.079, 23.568], [2.464, 1.641, 15.011], [10.447, 2.299, 18.525], [7.969, 7.82, 21.56], [5.248, 0.825, 21.755], [0.214, 1.202, 11.562], [8.013, 2.568, 23.514], [3.954, 5.714, 19.844], [0.323, 2.579, 23.573], [5.501, 9.541, 18.172], [10.329, 7.457, 19.266], [8.606, 8.133, 16.362], [2.206, 4.652, 19.537], [0.322, 9.581, 23.575], [6.721, 4.319, 23.141], [4.931, 6.022, 18.13], [3.862, 5.682, 16.183], [3.961, 9.909, 19.676], [3.355, 4.189, 17.834], [0.519, 4.38, 18.163], [7.969, 4.317, 21.556], [8.013, 9.565, 23.52], [5.248, 4.324, 21.751], [1.471, 7.83, 23.146], [10.498, 0.827, 21.757], [2.652, 0.886, 19.482], [2.719, 7.836, 21.559], [3.986, 2.482, 19.912], [9.057, 0.614, 18.356], [7.969, 0.816, 21.561], [5.248, 7.828, 21.753], [9.056, 2.673, 19.913], [5.069, 2.751, 18.218], [10.496, 7.829, 21.759], [4.133, 2.575, 22.04], [6.719, 7.82, 23.144], [9.889, 0.88, 14.658], [4.275, 10.23, 16.012], [1.469, 0.829, 23.149], [8.018, 6.064, 23.514], [9.384, 2.574, 22.043], [6.55, 2.875, 19.649], [5.572, 2.573, 23.568], [2.764, 9.581, 23.519], [9.205, 5.969, 19.926], [1.489, 2.666, 19.71], [7.627, 4.612, 19.32], [8.006, 4.694, 15.214], [9.998, 2.126, 13.147], [0.833, 0.322, 18.767], [3.336, 1.453, 17.6], [7.483, 1.028, 19.52], [2.72, 4.327, 21.555], [2.769, 6.08, 23.51], [2.767, 2.582, 23.517], [9.386, 6.073, 22.042], [4.642, 7.86, 17.676], [9.128, 3.0, 15.117], [0.174, 1.997, 16.608], [9.382, 9.576, 22.046], [6.718, 0.82, 23.146], [6.759, 9.704, 19.649], [5.576, 6.073, 23.565], [4.136, 6.076, 22.037], [6.572, 6.213, 19.256], [10.498, 4.324, 21.757], [1.449, 6.473, 19.528], [9.799, 9.391, 19.948], [1.474, 4.327, 23.144], [4.132, 9.577, 22.044], [5.571, 9.572, 23.572], [2.719, 0.834, 21.562], [6.112, 4.333, 17.607], [8.406, 2.92, 12.296], [10.034, 10.063, 18.67], [9.856, 1.903, 15.567], [6.488, 3.781, 14.422], [8.928, 8.754, 14.534], [4.843, 5.33, 11.392], [7.948, 10.427, 11.01], [1.073, 3.118, 13.814], [1.906, 2.923, 14.86], [10.01, 6.465, 17.409], [9.97, 5.114, 17.676], [3.169, 7.38, 14.537], [3.127, 4.614, 16.483], [10.036, 8.935, 17.726], [5.401, 9.209, 14.624], [7.655, 6.46, 15.965], [2.224, 3.956, 15.704], [4.768, 2.408, 15.743]]}, "structure_after_r2SCAN": {"cell_angstrom": [10.5, 10.5, 29.0], "elements": "O O Si O O Si O O O O Si Si O Si O O Si Si Si O Si O O O Si Si O O O O Si Si O O O O Si O O O O O Si O Si Si O Si O O O O Si O O O O O O O O Si O Si Si Si O O Si O O O O O Hf O O O O O O Hf Hf Hf Hf O Hf Hf O O O O O O O Hf O Hf O O O O O O Hf O Hf Hf O O Hf O Hf O O O O O Hf Hf Hf O O Hf O O O Hf O O O Hf Hf O O Hf O O O O Hf Hf O O O O B B O O O B O B O B Hg B O Hg O O O", "tags": "1001110011011110011100101001010001101000000101000011000101100111111101012112212121111221111122222121122112221122212211111111222211122122121122221111111111111111111", "positions_angstrom": [[10.208, 5.681, 11.223], [4.109, 6.675, 7.554], [1.584, 4.051, 8.078], [5.802, 1.184, 17.856], [7.479, 5.701, 11.143], [1.263, 5.581, 10.772], [2.352, 7.379, 5.801], [8.678, 5.124, 7.695], [4.704, 0.849, 10.614], [8.801, 3.447, 9.772], [1.629, 8.667, 6.522], [8.823, 6.072, 12.019], [1.144, 9.339, 10.761], [2.035, 8.458, 9.71], [4.952, 1.819, 13.205], [1.655, 8.47, 8.148], [7.398, 9.168, 8.611], [1.491, 0.39, 11.132], [3.423, 1.353, 15.955], [4.035, 4.268, 13.616], [3.836, 0.393, 6.379], [2.869, 3.189, 7.61], [2.207, 5.264, 12.063], [0.127, 3.354, 7.913], [3.611, 4.498, 12.054], [7.943, 5.652, 6.331], [7.91, 9.407, 5.511], [8.777, 7.689, 12.118], [6.96, 10.434, 7.69], [8.761, 5.453, 13.509], [5.672, 6.67, 7.974], [6.789, 10.482, 6.07], [5.194, 10.15, 5.829], [2.203, 0.948, 9.769], [8.495, 4.53, 17.373], [5.534, 3.272, 6.736], [8.122, 8.827, 13.04], [0.074, 8.82, 6.034], [6.182, 8.06, 8.67], [6.534, 6.389, 6.643], [7.602, 4.289, 5.458], [2.514, 9.981, 6.128], [3.943, 3.288, 6.38], [3.522, 9.156, 9.746], [9.007, 8.393, 6.236], [5.029, 3.123, 14.231], [3.984, 0.674, 7.985], [2.973, 6.073, 6.548], [8.116, 2.613, 7.361], [3.692, 1.853, 5.626], [8.32, 10.305, 12.274], [1.884, 6.954, 10.2], [9.042, 3.619, 8.209], [3.614, 4.779, 5.726], [7.008, 1.477, 5.425], [3.476, 3.027, 11.417], [8.846, 6.849, 5.684], [1.586, 4.434, 9.674], [6.797, 9.321, 16.632], [8.65, 8.45, 7.835], [5.913, 5.393, 8.942], [3.665, 0.264, 9.486], [7.661, 1.188, 10.42], [7.766, 2.747, 10.796], [3.978, 1.565, 11.888], [6.144, 5.038, 10.512], [6.457, 8.664, 13.106], [6.31, 3.426, 10.6], [7.038, 2.917, 6.195], [7.808, 9.41, 10.137], [1.665, 5.462, 7.3], [2.705, 0.597, 12.252], [0.005, 6.238, 23.484], [2.282, 1.76, 14.907], [10.167, 2.456, 18.428], [7.645, 7.979, 21.476], [4.925, 0.984, 21.671], [0.179, 1.152, 11.563], [7.689, 2.728, 23.43], [3.614, 5.894, 19.748], [-0.0, 2.738, 23.49], [5.199, 9.7, 18.073], [9.988, 7.636, 19.226], [8.337, 8.24, 16.303], [1.867, 4.839, 19.471], [-0.002, 9.741, 23.491], [6.397, 4.479, 23.057], [4.773, 6.177, 18.208], [3.736, 5.668, 16.174], [3.668, 10.035, 19.487], [2.991, 4.278, 17.722], [0.2, 4.567, 18.088], [7.645, 4.477, 21.472], [7.689, 9.724, 23.436], [4.924, 4.484, 21.667], [1.147, 7.989, 23.062], [10.174, 0.986, 21.674], [2.338, 1.027, 19.415], [2.395, 7.995, 21.475], [3.662, 2.628, 19.825], [8.79, 0.804, 18.215], [7.645, 0.976, 21.478], [4.924, 7.987, 21.669], [8.748, 2.872, 19.787], [4.793, 2.864, 18.204], [10.172, 7.989, 21.675], [3.809, 2.735, 21.957], [6.396, 7.98, 23.06], [9.769, 0.852, 14.73], [4.122, 10.397, 15.872], [1.145, 0.989, 23.065], [7.694, 6.223, 23.431], [9.06, 2.733, 21.959], [6.249, 2.946, 19.624], [5.248, 2.732, 23.484], [2.44, 9.74, 23.435], [8.914, 6.086, 19.821], [1.191, 2.822, 19.598], [7.36, 4.692, 19.328], [7.94, 4.771, 15.175], [9.797, 1.974, 13.117], [0.542, 0.45, 18.697], [3.091, 1.544, 17.512], [7.221, 1.128, 19.435], [2.396, 4.487, 21.471], [2.446, 6.239, 23.426], [2.443, 2.742, 23.433], [9.062, 6.233, 21.958], [4.602, 7.928, 17.349], [8.887, 2.942, 15.065], [0.081, 2.203, 16.528], [9.058, 9.736, 21.962], [6.394, 0.979, 23.062], [6.494, 9.798, 19.48], [5.252, 6.233, 23.481], [3.812, 6.236, 21.953], [6.34, 6.36, 19.3], [10.174, 4.484, 21.673], [1.118, 6.66, 19.435], [9.427, 9.594, 19.853], [1.15, 4.486, 23.06], [3.808, 9.736, 21.96], [5.247, 9.732, 23.488], [2.395, 0.993, 21.478], [5.818, 4.486, 17.652], [8.292, 2.921, 12.283], [9.732, 10.227, 18.576], [9.706, 1.938, 15.56], [6.378, 3.898, 14.458], [8.776, 8.807, 14.489], [4.782, 5.388, 11.352], [7.938, 10.486, 10.952], [0.785, 3.126, 13.723], [1.649, 2.995, 14.746], [9.637, 6.631, 17.324], [9.651, 5.288, 17.614], [5.132, 6.711, 14.693], [2.854, 4.634, 16.394], [9.721, 9.089, 17.648], [5.486, 9.656, 14.565], [7.284, 6.578, 15.768], [2.015, 4.101, 15.489], [4.562, 2.559, 15.705]]}, "run_times": ["melt and quench of 2 cells with the learned potential PET-MAD, 64 runs (163 atoms): 2,008 to 6,392 s each on 4 vCPUs (AMD EPYC, Intel Xeon).", "r²SCAN relaxation, 120 runs (163 atoms): 135 to 1,587 s each on 16 vCPUs (AMD EPYC, Intel Xeon).", "HSE06 single point, 3 runs (163 atoms): 745 to 1,022 s each on 16 vCPUs (Intel Xeon)."]}